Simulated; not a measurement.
{"formula": "VSi2", "space_group": "P6_222", "property": "surface energy and work function", "of": {"face": "(1 0 -1 1)", "terminations": ["Si, with VSi at 0.52 Å beneath it as cut", "2 Si, with Si at 0.58 Å beneath it as cut"]}, "method": {"name": "r²SCAN on a slab", "program": "dft", "known_error": "In our r²SCAN tests on four faces of Fe and Ni, work functions were 0.25 to 1.0 eV too low, and Fe's mean surface energy matched measurement; other magnets' are untested."}, "notes": ["The slab was started in the crystal's magnetic order, and no other was tried at the face.", "The surface stress is rough: in our test on one face of a metal, it went from 0.8 to 1.9 N/m with the mesh and the thickness.", "The cut breaks 32.6 V–Si (2.49 to 2.65 Å), 20.8 Si–Si (2.46 to 2.65 Å) and 5.9 V–V (3.09 Å) bonds per nm², for the two new faces together.", "The slab's two sides differ, so its energy and stress are their means, and any pair of numbers is in the order of the terminations.", "The slab is bare and stoichiometric. A learned potential (PET-OMat) chose its cut and starting positions, from which r²SCAN relaxed it, with its middle held. A reconstruction may have been missed, and no other thickness was tried."], "caution": "The crystal's structure or ground state is in some doubt; see the notes after the results.", "values": {"mean_surface_energy_J_per_m2": 2.3, "work_function_eV": [4.64, 5.1], "mean_tensile_surface_stress_averaged_over_directions_N_per_m": 1.9, "outer_atoms_move_out_from_slab_middle_A": [{"Si": -0.06}, {"Si": -0.02}]}, "measured": ["The measured work function is 4.63 eV, on a bulk sample (quoted by Drummond, 1999).", "A measured value depends on the face, and on how clean and flat the surface was.", "Measured on VSi2 (P6222): work function 3.2 eV (298 K)."], "structure": {"cell": {"a": 4.53, "c": 6.325}, "sites": [["V", "3c", 0.5, 0, 0], ["Si", "6i", 0.1626, 0.3252, 0]], "relaxed_in": "r²SCAN", "starting_structure": "a calculated one from the Materials Project", "slab": {"atoms": 36, "thickness_A": 13.3, "surface_cell": {"a": 4.53, "b": 7.78, "gamma": 73.1}}}, "ground_state": {"method": "r²SCAN", "program": "dft", "energy_above_hull_meV_per_atom": 0, "magnetic_order": "ferromagnetic", "kind_of_order_is_decided_in_this_method": false}, "notes_on_the_results": {"notes": ["Another cut of this face gives 2.14 J/m².", "The remaining notes are on the crystal's structure and ground state.", "The magnetic order is undecided, since the lowest states are too close to rank with confidence. DFT often gives a metal weak moments that the real one lacks, so this one's may not be real."]}, "run_times": {"this_property": ["The learned potential PET-OMat, first guess at the structure, which DFT may not use (9 atoms): 6 s on 4 vCPUs (AMD EPYC).", "The learned potential PET-OMat, screening and relaxations of candidate slabs, 4 runs (at most 96 atoms): from 25 s (1 face) to 1.8 min (14 faces) on 16 vCPUs, summing to 4.0 min.", "r²SCAN relaxation in a fixed cell, 6 runs (spin-polarised, cell with vacuum): from 2.1 min (18 atoms, 64 k-points, 4 steps) to 25 min (36 atoms, 40 k-points, 7 steps) on 16 vCPUs, summing to 84 min.", "r²SCAN single point, 13 runs: from 42 s (9 atoms, 1,584 k-points, spin-polarised) to 16 min (54 atoms, 60 k-points, spin-polarised, cell with vacuum) on 16 vCPUs, summing to 72 min.", "r²SCAN single point (9 atoms, 1,680 k-points): 98 s on 4 vCPUs (AMD EPYC).", "Together these used 43 vCPU-hours.", "These runs were for 5 cuts of its faces together."]}}